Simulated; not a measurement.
{"formula": "CsI", "space_group": "Pm-3m", "property": "sound speeds, the Debye temperature, and rough estimates of the thermal conductivity", "method": {"name": "Christoffel's equation for sound, starting from the crystal as relaxed in optB88-vdW", "program": "VASP 6.6.1", "run_in": "optB88-vdW", "by_quantity": ["Debye temperature, longitudinal speed of sound, transverse speed of sound: optB88-vdW, from the elastic constants"], "in_general": "The elastic constants, from strained cells in the ground state's own method, give the speeds and the Debye temperature. Cahill's model gives the conductivity of a glass, and Slack's formula a rough one for the crystal, with no scattering calculated and the anharmonicity guessed from Poisson's ratio. In our test on 51 measured crystals, with r²SCAN's elastic constants, Slack's was typically off by a factor of 2.6, either way. The ground state's own program gives the stresses. Our own scripts fit the elastic constants to them, and apply the published formulas."}, "values": {"longitudinal_sound_speed_of_a_polycrystal_in_km/s": 2.37, "shear_sound_speed_of_a_polycrystal_in_km/s": 1.38, "Debye_mean_of_the_sound_speeds_in_km/s": 1.53, "highest_sound_speed_in_any_direction_in_km/s": 2.4, "lowest_sound_speed_in_any_direction_in_km/s": 1.35, "acoustic_impedance_of_a_polycrystal_in_MRayl": 10.9, "Debye_temperature_from_the_elastic_constants_in_K": 126, "least_lattice_thermal_conductivity_at_300_K_by_Cahill's_model_in_W/(m_K)": 0.22, "lattice_thermal_conductivity_at_300_K_by_Slack's_formula_in_W/(m_K)": 2.9}, "structure": {"cell": {"a": 4.547}, "sites": [["Cs", "1a", 0, 0, 0], ["I", "1b", 0.5, 0.5, 0.5]], "relaxed_in": "optB88-vdW", "starting_structure": "a measured one from the Crystallography Open Database"}, "notes_on_the_results": {"notes": ["Sound, from the elastic constants by VASP's optB88-vdW: in a polycrystal 2.37 km/s lengthwise and 1.38 in shear, from a bulk modulus of 14.2 GPa, a shear modulus of 8.7 GPa and a density of 4.59 g/cm³. Its acoustic impedance is 10.9 MRayl.", "The three waves' speeds in km/s are 2.40, 1.35 and 1.35 along a. Over all directions they range from 1.35 to 2.40.", "Debye temperature: 126 K, from a mean speed of 1.53 km/s, which is over the single crystal's directions and weights the slowest waves most.", "Cahill's model gives 0.22 W/(m K) at 300 K for the conductivity that its lattice would have as a glass, which is roughly the least that it could have.", "Slack's formula gives 2.9 W/(m K) at 300 K, for 2 atoms in the primitive cell and a Grüneisen parameter of 1.48, which is only guessed from Poisson's ratio, 0.25. No scattering of phonons was calculated."]}, "run_times": {"this_calculation": ["The learned potential PET-OMat, finite-difference Hessian to precondition DFT's relaxation, 2 runs (2 atoms): 1 s each on 4 vCPUs.", "VASP, optB88-vdW relaxation in a fixed cell for the elastic constants, 2 runs (2 atoms, 256 k-points, 1 step): 29 to 33 s each on 16 vCPUs.", "Together these used 17 vCPU-minutes."]}}